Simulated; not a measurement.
{"formula": "C2H16N4O18P2U2", "space_group": "P-1", "property": "Bader charges", "method": {"name": "r²SCAN+rVV10, with Bader's analysis of the density", "program": "our DFT code", "known_error": "In our tests on over 100 crystals, our DFT code's and VASP's mean charges of an element differed by 0.01 e in the median, and by about 0.3 e at most, in perchlorates, where our DFT code's match a calculation with all the electrons."}, "notes": ["Sites are numbered by element in the order of the structure's list, and are given only where an element's atoms differ by 0.05 e or more.", "A Bader charge is not an oxidation state: in a salt it's usually smaller, and in an alloy it also counts how the atoms share the space.", "Our own script averages the atoms' charges, and gives any maximum of the density on a bond between two like atoms of a non-metal or metalloid to those atoms.", "The values leave out spin–orbit coupling.", "The remaining notes are on the crystal's structure and ground state.", "Where empty 5f levels set the gap, that in r²SCAN+rVV10 can be far narrower than a hybrid functional's, and we haven't tested it against measurement.", "With spin–orbit coupling a gap in r²SCAN+rVV10 is usually too narrow, so it needn't be nearer the real one than the gap without."], "values": {"mean_charges_e": {"N": -0.12, "H": 0.29, "U": 3.1, "C": 0.31, "P": 3.67, "O": -1.02}, "charges_of_unlike_sites_e": {"N1": 0.9, "N2": -1.13, "H1": 0.49, "H2": 0.5, "H3": -0.57, "H4": 0.09, "H5": 0.62, "H6": 0.61, "H7": 0.53, "H8": 0.08, "O1": -0.46, "O2": -0.92, "O3": -0.59, "O4": -1.49, "O5": -0.6, "O6": -0.94, "O7": -1.49, "O8": -1.48, "O9": -1.21}, "mean_basin_volumes_Å3": {"N": 8.8, "H": 4.1, "U": 14.5, "C": 7.5, "P": 3.8, "O": 16.3}}, "structure": {"cell": {"a": 7.045, "b": 7.419, "c": 9.504, "alpha": 108.5, "beta": 99.3, "gamma": 102.04}, "sites": [["N", "2i", 0.0135, 0.2882, 0.1984], ["N", "2i", 0.3687, 0.2294, 0.9435], ["H", "2i", 0.2831, 0.2146, 1.0184], ["H", "2i", 0.2792, 0.2238, 0.8442], ["H", "2i", 0.3438, 0.4106, 0.5367], ["H", "2i", 0.3378, 0.6069, 0.0303], ["H", "2i", 0.4114, 0.0889, 0.2516], ["H", "2i", 0.3715, 0.8116, 0.7403], ["H", "2i", 0.4249, 0.1072, 0.9123], ["H", "2i", 0.4267, 0.556, 0.8629], ["U", "2i", 0.1491, 0.7256, 0.3252], ["C", "2i", 0.4664, 0.5838, 0.9847], ["P", "2i", 0.3227, 0.2347, 0.5663], ["O", "2i", 0.0421, 0.8902, 0.851], ["O", "2i", 0.0928, 0.7213, 0.134], ["O", "2i", 0.1021, 0.6045, 0.7618], ["O", "2i", 0.158, 0.2204, 0.6532], ["O", "2i", 0.1944, 0.3843, 0.2154], ["O", "2i", 0.1995, 0.7244, 0.5151], ["O", "2i", 0.2674, 0.0668, 0.4109], ["O", "2i", 0.481, 0.7509, 0.33], ["O", "2i", 0.5026, 0.1064, 0.1875]], "relaxed_in": "r²SCAN+rVV10", "starting_structure": "a measured one from the Crystallography Open Database"}, "ground_state": {"method": "r²SCAN+rVV10", "program": "our DFT code", "energy_above_hull_meV_per_atom": 290, "magnetic_order": "none"}, "notes_on_the_results": {"notes": ["The remaining notes are on the crystal's structure and ground state.", "Its volume ends 5% smaller than in the measured structure from which it began. The calculation leaves out thermal and zero-point expansion."]}, "run_times": {"this_property": ["Our DFT code, r²SCAN+rVV10 single point with Bader charges (44 atoms, 96 k-points): 56 s on 16 vCPUs (AMD EPYC)."]}}